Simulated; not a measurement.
{"formula": "Ba2Cu2TeSF2", "space_group": "P4mm", "property": "infrared spectrum", "method": {"name": "r²SCAN, from the harmonic vibrations at Γ and the Born charges", "program": "dft", "known_error": "In our tests of r²SCAN on 200 measured infrared and Raman lines of 41 crystals, half of the frequencies were within 1.6% and nine in ten within 7%, soft ones worst, but no intensity was compared with a measurement."}, "notes": ["By symmetry, the optical modes are 2B1, seen in Raman spectra alone; and 5A1 + 7E, seen in both Raman and infrared spectra.", "Only a few kinds of bond are examined in naming a mode's motion, so it may also stretch others.", "The lines are at their harmonic, transverse frequencies, and a negative one is imaginary. Stability away from Γ wasn't calculated. Intensities are areas, averaged over directions and for a mole of the formula as it's written. A relative one has the largest as 100, and is null where symmetry forbids the line. Brackets give the direction of the field that is absorbed. Only the main shares of the kinetic energy are given.", "The values leave out spin–orbit coupling.", "The remaining notes are on the crystal's structure and ground state.", "r²SCAN puts Cu's and Ag's filled d levels too high, so such a compound's gap is typically 0.6 to 1.1 eV too narrow, and can close."], "caution": "Some of these results are doubtful; see the notes after them.", "structure": {"cell": {"a": 4.242, "c": 9.36}, "sites": [["Ba", "1a", 0, 0, 0], ["Ba", "1b", 0.5, 0.5, 0.3331], ["Cu", "2c", 0.5, 0, 0.7016], ["Te", "1a", 0, 0, 0.5314], ["S", "1b", 0.5, 0.5, 0.8347], ["F", "2c", 0.5, 0, 0.1684]], "relaxed_in": "r²SCAN", "starting_structure": "a calculated one from the Open Quantum Materials Database"}, "values": {"infrared_active_lines": 12, "strongest_line_cm-1": null, "as_calculated_for_the_unstable_structure": {"strongest_line_cm-1": 205, "its_intensity_km_per_mol": 513, "total_intensity_km_per_mol": 2066, "highest_polar_longitudinal_frequency_cm-1": 352, "lines": [{"frequency_cm-1": -31, "symmetry": "E (⊥ c)", "relative_intensity": 0, "raman_active": true, "kinetic_energy": "Cu 84%"}, {"frequency_cm-1": 66, "symmetry": "E (⊥ c)", "relative_intensity": 0, "raman_active": true, "kinetic_energy": "Ba 44%, Cu 35%, Te 16%"}, {"frequency_cm-1": 86, "symmetry": "A1 (∥ c)", "relative_intensity": 15, "raman_active": true, "kinetic_energy": "Ba 47%, Te 26%, Cu 21%"}, {"frequency_cm-1": 87, "symmetry": "E (⊥ c)", "relative_intensity": 0, "raman_active": true, "kinetic_energy": "Ba 84%"}, {"frequency_cm-1": 99, "symmetry": "B1", "relative_intensity": null, "raman_active": true, "kinetic_energy": "Cu 100%"}, {"frequency_cm-1": 121, "symmetry": "E (⊥ c)", "relative_intensity": 91, "raman_active": true, "kinetic_energy": "Te 35%, Cu 30%, S 27%"}, {"frequency_cm-1": 124, "symmetry": "A1 (∥ c)", "relative_intensity": 9, "raman_active": true, "kinetic_energy": "Cu 35%, Ba 32%, Te 31%"}, {"frequency_cm-1": 144, "symmetry": "A1 (∥ c)", "relative_intensity": 8, "raman_active": true, "kinetic_energy": "Ba 62%, Cu 22%"}, {"frequency_cm-1": 166, "symmetry": "E (⊥ c)", "relative_intensity": 41, "raman_active": true, "kinetic_energy": "S 63%, Te 18%, Cu 16%", "motion": "stretches Cu–S"}, {"frequency_cm-1": 205, "symmetry": "E (⊥ c)", "relative_intensity": 100, "raman_active": true, "kinetic_energy": "F 88%", "motion": "stretches Ba–F"}, {"frequency_cm-1": 205, "symmetry": "A1 (∥ c)", "relative_intensity": 43, "raman_active": true, "kinetic_energy": "S 69%"}, {"frequency_cm-1": 207, "symmetry": "B1", "relative_intensity": null, "raman_active": true, "kinetic_energy": "F 100%", "motion": "stretches Ba–F"}, {"frequency_cm-1": 262, "symmetry": "E (⊥ c)", "relative_intensity": 1, "raman_active": true, "kinetic_energy": "F 98%", "motion": "stretches Ba–F"}, {"frequency_cm-1": 278, "symmetry": "A1 (∥ c)", "relative_intensity": 93, "raman_active": true, "kinetic_energy": "F 79%", "motion": "stretches Ba–F"}]}}, "ground_state": {"method": "r²SCAN", "program": "dft", "energy_above_hull_meV_per_atom": 20, "magnetic_order": "none"}, "notes_on_the_results": {"notes": ["The second strongest line, at 278 cm⁻¹, is 93% as strong as the strongest, so a small error could make them change places. No line or strength counts as a value, since the structure is unstable.", "The Born charges, as means over directions and each element's atoms, are 2.98 for Ba, 0.84 for Cu, −1.86 for Te, −2.26 for S and −1.76 for F. A line's dipole needn't follow from the mean Born charges, since their principal values run from 0.28 to 1.24 for Cu, from −2.15 to −1.28 for Te, from −2.67 to −1.44 for S and from −2.44 to −1.38 for F.", "An imaginary frequency means that in r²SCAN the crystal would distort along that vibration. Moving the atoms along the vibration at 31i cm⁻¹ would lower the space group to Cm or Pm, or further, depending on how its components are combined."]}, "run_times": {"this_property": ["r²SCAN DFPT Γ-point phonons, permittivity and Born charges with their ground state (8 atoms, 100 k-points, further k-points of its own for the field's response): 30 s on 16 vCPUs (AMD EPYC).", "r²SCAN DFPT Γ-point phonons with their ground state (8 atoms, 384 k-points): 48 s on 16 vCPUs (AMD EPYC).", "Together these used 21 vCPU-minutes."]}}